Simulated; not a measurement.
{"formula": "Ba2P2S6", "space_group": "P2_1/c", "property": "electric field gradients and quadrupole couplings", "method": {"name": "r²SCAN+rVV10", "program": "dft", "known_error": "In our tests on 74 crystals, 83 quadrupole couplings of various elements lay typically 10% from the measured ones, and within 25% four times in five, though small ones can be far off."}, "notes": ["The gradients are for atoms at rest. Vzz is the tensor's principal value of largest size. A coupling is the size of eQVzz/h, for the isotope's tabulated quadrupole moment Q (Stone, IAEA, INDC(NDS)-0833, 2021). A site's number counts its element's sites in the structure's order.", "The remaining notes are on the crystal's structure and ground state.", "The gap in r²SCAN+rVV10 is typically 20 to 30% too narrow, by our tests."], "caution": "Some of these results are doubtful; see the notes after them.", "structure": {"cell": {"a": 6.737, "b": 7.566, "c": 11.957, "beta": 123.18}, "sites": [["Ba", "4e", 0.2101, 0.0933, 0.2497], ["P", "4e", 0.1067, 0.6155, 0.0609], ["S", "4e", 0.1371, 0.2054, 0.9624], ["S", "4e", 0.283, 0.7024, 0.9784], ["S", "4e", 0.3136, 0.5268, 0.2507]], "relaxed_in": "r²SCAN+rVV10", "starting_structure": "a measured one from the Crystallography Open Database"}, "values": {"sites": {"Ba": {"Vzz_1e21_V_per_m2": 4.65, "asymmetry": 0.94, "isotope": "137Ba", "quadrupole_coupling_size_MHz": 26.5, "highest_NQR_line_MHz": 15.1}, "P": {"Vzz_1e21_V_per_m2": -0.71, "asymmetry": 0.77}, "S1": {"Vzz_1e21_V_per_m2": 17.8, "asymmetry": 0.05, "Vzz_axis": "towards a neighbouring P", "isotope": "33S", "quadrupole_coupling_size_MHz": 29.8, "highest_NQR_line_MHz": 14.9}, "S2": {"Vzz_1e21_V_per_m2": 17.9, "asymmetry": 0.13, "Vzz_axis": "towards a neighbouring P", "isotope": "33S", "quadrupole_coupling_size_MHz": 30.0, "highest_NQR_line_MHz": 15.1}, "S3": {"Vzz_1e21_V_per_m2": 17.6, "asymmetry": 0.11, "Vzz_axis": "towards a neighbouring P", "isotope": "33S", "quadrupole_coupling_size_MHz": 29.6, "highest_NQR_line_MHz": 14.8}}}, "ground_state": {"method": "r²SCAN+rVV10", "program": "dft", "energy_above_hull_meV_per_atom": 0, "magnetic_order": "none"}, "notes_on_the_results": {"notes": ["By Löwdin's projections, S1's p orbital along the axis of Vzz holds 1.19 electrons, and the two across it 1.70 each on average; S2's p orbital along the axis of Vzz holds 1.18 electrons, and the two across it 1.71 each on average; S3's p orbital along the axis of Vzz holds 1.18 electrons, and the two across it 1.71 each on average. These counts move charge from anions to cations, so they compare only between sites with like neighbours, and to about 0.03 electron. They can explain a change of tens of percent in a gradient, but no smaller one.", "Where the asymmetry is near 1, Vzz's sign and axis say little."]}, "run_times": {"this_property": ["r²SCAN+rVV10 single point with electric field gradients (20 atoms, 72 k-points): 6 s on 16 vCPUs (AMD EPYC).", "r²SCAN+rVV10 single point (20 atoms, 72 k-points): 23 s on 16 vCPUs (AMD EPYC).", "Together these used 7.7 vCPU-minutes."]}}